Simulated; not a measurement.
{"property": "hyperfine couplings of a paramagnetic defect, as ESR and ENDOR would see them", "host": "4H-SiC", "formula": "SiC", "defect": "an interstitial C next to an interstitial N", "symbol": "C_i–N_i", "charge": 0, "spin_S": "1/2", "method": "Every coupling is calculated by DFT, and not measured, in the plane-wave PAW program VASP 6.6.1 (a patched build), with the tensors as in Szász, Hornos, Marsman and Gali (Phys. Rev. B 88, 075202). Each is under its method's name: the screened hybrid HSE06; DD-PBE0, an unscreened hybrid with a share of 1/ε∞ = 0.151 of exact exchange (with ε∞ from r²SCAN in our DFT code); the meta-GGA r²SCAN; or the GGA PBEsol. With less exact exchange a trapped carrier tends to spread further. The cell has 160 sites, on r²SCAN's lattice from our DFT code, with the Γ point alone, a cutoff of 400 eV and the PAW files C, N and Si_GW. The starting structure and the spin came from an earlier search over sites, shapes and spins, in r²SCAN and HSE06 in our DFT code. HSE06 relaxed it at that spin, aiming at forces under 0.05 eV/Å. Each method was then made self-consistent at that one structure and spin, from HSE06's orbitals. To show the one k-point's error, which is probably smaller in the hybrids, PBEsol was also run on a 2×2×2 Monkhorst–Pack mesh. The contact term includes VASP's perturbative term for the core's polarisation at C and N, which VASP finds with a GGA's potential in every method. It leaves out the frozen core's polarisation at Si. The calculation is scalar-relativistic, with no spin–orbit coupling, and so has no g shift and no orbital term. It has no vibrations either. Nuclear spins, moments and abundances are from EasySpin's table, after Stone (IAEA INDC(NDS)-0658 and 0650).", "lab_check": "For nuclei other than transition-metal guests' own, the method passed its check against 73 measured couplings of 45 centres: HSE06's median error in a coupling's size was 7%, with 65 within 30%. DD-PBE0's was 7%, r²SCAN's 10% and PBEsol's 19%. HSE06's median error in 16 measured quadrupole couplings' sizes was 8%, and 58 of 71 centres had the point group of their source's model. Signs weren't checked, and many of the measured values were read from abstracts or from others' tables. Another 8 measured centres have no finished calculation.", "known_error": "In tests in HSE06 on a few centres, the largest coupling of the atom with the most spin changed by up to 7% in a cell twice as large (5 centres, in SiC, AlN, Si₃N₄ and HfO₂), by up to 3% with a higher cutoff and finer grids (9 centres), and by under 1% when relaxed further (10). In the first two of those tests, weaker couplings changed by up to 11% and 6%. All of those were at the Γ point. For five more centres in smaller cells of InGaZnO₄, In₂O₃ and ZnO, three of them at a mean-value point, the higher cutoff and finer grids changed none by over 4%. In narrower gaps the spin reaches further, and the errors are larger: for Se⁺ in Si, in PBEsol, 512 sites on a mesh changed the nearest Si's coupling by about 20%, and a weaker one by over a factor of two. Each PAW file was tested on a few small radicals or free ions, against all-electron X2C in PySCF in the same functional, with the coupling's operator by our own code. Each isotope below has VASP's error in a for the worst test with s-like spin, and for the worst with pure p or d spin, whose a comes from polarisation alone, where there was such a test. Those errors are percentages of the all-electron HSE06 value, and a positive one lies on the side away from zero. With p or d spin, much of r²SCAN's and PBEsol's difference from HSE06 in a is this error in the core's treatment, so b and the atoms' spins compare the functionals more fairly. The field gradients weren't tested in that way. Quadrupole couplings of B, Zn, Ga, Ge and In may be somewhat off. Searching 61 defects again, with three times the random moves, found a lower state at 7 of their 183 stable charges (4%).", "definitions": "Couplings are for H = S·A·I, with the state's whole spin S, and include the sign of the isotope's magnetic moment. The isotropic part a is the contact term. The axial part b is half of the dipolar principal value of largest size, so an axial tensor has a + 2b along its axis and a − b across it. At g = 2, 28.0 MHz splits a line by 1 mT. Vzz is the electric field gradient's principal value of largest size, and η is |Vxx − Vyy|/|Vzz|. In the methods other than HSE06, b and Vzz are from the principal values whose axes lie nearest to HSE06's. An atom's spin is the net spin, in electrons, of all the space that is nearer to it than to any other atom, so a vacancy's is shared among its neighbours. The parts by angular momentum are those within its PAW sphere, which misses much of a diffuse orbital and can take in some of a neighbour's. Places are in Å from the defect's middle. They and the axes are in the Cartesian frame of the primitive cell below. A small v is a vacancy.", "notes": ["In the search this charge was never the lowest, at any Fermi level in the gap, so it would be seen only out of equilibrium, as after light or irradiation."], "structure_in_HSE06": {"in_words": "One N lies 0.81 Å from a 4-fold site of C, with 1 C at 1.43 Å and 2 Si at 1.65 to 1.72 Å. One C lies between the sites, with 2 C at 1.43 to 1.50 Å and 1 Si at 1.72 Å. Those two atoms are 2.22 Å apart. Of the host's other atoms, these have drawn apart: Si–C from 1.89 to 2.83 Å and Si–C from 1.89 to 2.88 Å.", "atoms_as_element_x_y_z_spin": ["N -0.72 0.79 0.27 0.01", "C 0.72 -0.79 -0.27 0.50", "C 1.70 -1.82 -0.49 0.06", "C 0.42 0.64 -0.58 0.04", "Si -1.97 1.86 0.46 0.00", "Si -0.70 -0.87 0.68 0.02", "Si 1.50 -1.83 -2.32 0.03", "Si 3.09 -0.91 0.30 0.03", "Si 1.60 1.76 0.29 0.04", "C -1.82 1.83 2.33 0.00", "Si -0.22 0.90 2.81 0.00"]}, "spin_on_all_atoms_by_element": {"HSE06": {"C": 0.77, "N": 0.01, "Si": 0.22}, "DD-PBE0": {"C": 0.76, "N": 0.01, "Si": 0.23}, "r²SCAN": {"C": 0.77, "N": 0.01, "Si": 0.22}, "PBEsol": {"C": 0.72, "N": 0.02, "Si": 0.26}, "PBEsol on the mesh": {"C": 0.71, "N": 0.02, "Si": 0.27}}, "isotopes": {"¹³C": {"I": "1/2", "γ/2π_MHz/T": 10.708, "natural_abundance_percent": 1.07, "tests_on_radicals": {"with s-like spin": {"all_electron_a_in_HSE06_MHz": 288, "VASP's_error_percent": {"HSE06": 1, "r²SCAN": 9, "PBEsol": 5}}, "with pure p spin": {"all_electron_a_in_HSE06_MHz": 83.2, "VASP's_error_percent": {"HSE06": 5, "r²SCAN": 40, "PBEsol": 19}}, "VASP's_error_in_b_in_HSE06_percent": 3}}, "¹⁴N": {"I": "1", "γ/2π_MHz/T": 3.078, "Q_barn": 0.02044, "natural_abundance_percent": 99.632, "tests_on_radicals": {"with s-like spin": {"all_electron_a_in_HSE06_MHz": 127, "VASP's_error_percent": {"HSE06": 2, "r²SCAN": 13, "PBEsol": 5}}, "with pure p spin": {"all_electron_a_in_HSE06_MHz": 26.2, "VASP's_error_percent": {"HSE06": 6, "r²SCAN": 67, "PBEsol": 22}}, "VASP's_error_in_b_in_HSE06_percent": 3}}, "²⁹Si": {"I": "1/2", "γ/2π_MHz/T": -8.465, "natural_abundance_percent": 4.6832, "tests_on_radicals": {"with s-like spin": {"all_electron_a_in_HSE06_MHz": -416, "VASP's_error_percent": {"HSE06": 1, "r²SCAN": -5, "PBEsol": 2}}, "with pure p spin": {"all_electron_a_in_HSE06_MHz": -145, "VASP's_error_percent": {"HSE06": 3, "r²SCAN": -15, "PBEsol": 8}}, "VASP's_error_in_b_in_HSE06_percent": -1}}}, "about_the_shells": "No symmetry was imposed on the runs. The approximate point group has those of the crystal's operations that keep the nearby atoms within 0.07 Å (0.2 Å in a flexible network, if its bonds match), and the main spins and their couplings within 15%, in HSE06 or on a mesh if one was run. Spins and tensors are averaged over it, since the supercell and its k-point often have less symmetry than the defect. Where they split like nuclei by more than that, the group found is too low. A shell is the nuclei of one element that lie about as far from the defect's middle and whose principal values match within about 5% of the largest, by symmetry or by chance. Its values are their mean, and its place, neighbours and axis are those of one of them. Only the defect's own atoms, those with the most spin and the most strongly coupled are given, and none that lies nearly as close to the defect's image in the next cell. The values are for one frozen structure, whose spin can be gathered on fewer atoms than ESR finds. A real centre that hops or tunnels between like distortions shows their average, and one on another of the host's sites may differ.", "approximate_point_group": "C1", "shells": [{"nucleus": "¹³C", "count": 1, "role": "the defect's own and the one with the most spin in HSE06", "place_Å": "0.72 -0.79 -0.27", "neighbours": "2 C at 1.43 to 1.50 Å and 1 Si at 1.72 Å", "spin_on_each_atom": {"HSE06": 0.505, "DD-PBE0": 0.478, "r²SCAN": 0.508, "PBEsol": 0.406, "PBEsol on the mesh": 0.395}, "spin_in_its_sphere_in_HSE06": {"s": 0.017, "p": 0.275}, "isotropic_a_MHz": {"HSE06": 55.5, "DD-PBE0": 46.8, "r²SCAN": 95.6, "PBEsol": 30.9, "PBEsol on the mesh": 29.4}, "core's_part_of_a_in_HSE06_MHz": -59.0, "axial_b_MHz": {"HSE06": 50.6, "DD-PBE0": 48.4, "r²SCAN": 53.4, "PBEsol": 40.7, "PBEsol on the mesh": 39.7}, "principal_values_in_HSE06_MHz": [157, 5.51, 4.29], "axis_of_b_in_HSE06": "0.52 0.30 0.80"}, {"nucleus": "¹⁴N", "count": 1, "role": "the defect's own", "place_Å": "-0.72 0.79 0.27", "from_the_nearest_atom_with_the_most_spin_Å": 2.22, "neighbours": "1 C at 1.43 Å and 2 Si at 1.65 to 1.72 Å", "spin_on_each_atom": {"HSE06": 0.011, "DD-PBE0": 0.013, "r²SCAN": 0.011, "PBEsol": 0.019, "PBEsol on the mesh": 0.02}, "spin_in_its_sphere_in_HSE06": {"p": 0.003}, "isotropic_a_MHz": {"HSE06": -0.01, "DD-PBE0": -0.04, "r²SCAN": 0.09, "PBEsol": -0.19, "PBEsol on the mesh": 0.01}, "core's_part_of_a_in_HSE06_MHz": -0.27, "axial_b_MHz": {"HSE06": -0.29, "DD-PBE0": -0.33, "r²SCAN": -0.3, "PBEsol": -0.46, "PBEsol on the mesh": -0.48}, "principal_values_in_HSE06_MHz": [-0.59, 0.52, 0.04], "quadrupole_coupling_eQVzz/h_MHz": {"HSE06": 2.9, "DD-PBE0": 2.86, "r²SCAN": 2.93, "PBEsol": 2.68, "PBEsol on the mesh": 2.72}, "η_in_HSE06": 0.96}, {"nucleus": "²⁹Si", "count": 1, "place_Å": "1.60 1.76 0.29", "from_the_nearest_atom_with_the_most_spin_Å": 2.76, "neighbours": "4 C at 1.85 to 1.90 Å", "spin_on_each_atom": {"HSE06": 0.04, "DD-PBE0": 0.041, "r²SCAN": 0.041, "PBEsol": 0.042, "PBEsol on the mesh": 0.043}, "spin_in_its_sphere_in_HSE06": {"s": 0.012, "p": 0.021, "d": 0.004}, "isotropic_a_MHz": {"HSE06": -113, "DD-PBE0": -114, "r²SCAN": -119, "PBEsol": -116, "PBEsol on the mesh": -112}, "axial_b_MHz": {"HSE06": -7.5, "DD-PBE0": -7.55, "r²SCAN": -7.45, "PBEsol": -7.48, "PBEsol on the mesh": -7.63}, "principal_values_in_HSE06_MHz": [-128, -106, -105], "axis_of_b_in_HSE06": "0.80 0.46 0.39"}, {"nucleus": "²⁹Si", "count": 1, "place_Å": "-0.03 0.84 -2.36", "from_the_nearest_atom_with_the_most_spin_Å": 2.75, "neighbours": "4 C at 1.84 to 1.89 Å", "spin_on_each_atom": {"HSE06": 0.038, "DD-PBE0": 0.039, "r²SCAN": 0.039, "PBEsol": 0.041, "PBEsol on the mesh": 0.042}, "spin_in_its_sphere_in_HSE06": {"s": 0.011, "p": 0.019, "d": 0.003}, "isotropic_a_MHz": {"HSE06": -102, "DD-PBE0": -103, "r²SCAN": -109, "PBEsol": -105, "PBEsol on the mesh": -106}, "axial_b_MHz": {"HSE06": -7.07, "DD-PBE0": -7.14, "r²SCAN": -7.09, "PBEsol": -7.13, "PBEsol on the mesh": -7.19}, "principal_values_in_HSE06_MHz": [-117, -95.8, -95.0], "axis_of_b_in_HSE06": "0.06 0.02 1.00"}, {"nucleus": "²⁹Si", "count": 2, "place_Å": "3.09 -0.91 0.30", "from_the_nearest_atom_with_the_most_spin_Å": 2.44, "neighbours": "4 C at 1.85 to 1.91 Å", "spin_on_each_atom": {"HSE06": 0.032, "DD-PBE0": 0.032, "r²SCAN": 0.031, "PBEsol": 0.033, "PBEsol on the mesh": 0.032}, "spin_in_its_sphere_in_HSE06": {"s": 0.005, "p": 0.007, "d": 0.009}, "isotropic_a_MHz": {"HSE06": -44.7, "DD-PBE0": -43.7, "r²SCAN": -47.3, "PBEsol": -41.7, "PBEsol on the mesh": -32.1}, "axial_b_MHz": {"HSE06": -3.75, "DD-PBE0": -3.62, "r²SCAN": -3.83, "PBEsol": -3.14, "PBEsol on the mesh": -3.1}, "principal_values_in_HSE06_MHz": [-52.2, -41.6, -40.3], "axis_of_b_in_HSE06": "0.49 0.84 0.24"}, {"nucleus": "¹³C", "count": 1, "place_Å": "-1.90 -1.85 -0.26", "from_the_nearest_atom_with_the_most_spin_Å": 2.83, "neighbours": "4 Si at 1.82 to 1.91 Å", "spin_on_each_atom": {"HSE06": 0.036, "DD-PBE0": 0.036, "r²SCAN": 0.037, "PBEsol": 0.039, "PBEsol on the mesh": 0.036}, "spin_in_its_sphere_in_HSE06": {"s": 0.005, "p": 0.019}, "isotropic_a_MHz": {"HSE06": 33.3, "DD-PBE0": 33.8, "r²SCAN": 36.4, "PBEsol": 36.3, "PBEsol on the mesh": 35.3}, "core's_part_of_a_in_HSE06_MHz": -3.15, "axial_b_MHz": {"HSE06": 3.66, "DD-PBE0": 3.71, "r²SCAN": 3.88, "PBEsol": 3.79, "PBEsol on the mesh": 3.51}, "principal_values_in_HSE06_MHz": [40.6, 29.9, 29.4], "axis_of_b_in_HSE06": "0.88 0.48 -0.06"}, {"nucleus": "¹³C", "count": 1, "place_Å": "0.42 0.64 -0.58", "from_the_nearest_atom_with_the_most_spin_Å": 1.5, "neighbours": "1 N at 1.43 Å, 1 C at 1.50 Å and 2 Si at 1.84 to 1.85 Å", "spin_on_each_atom": {"HSE06": 0.045, "DD-PBE0": 0.049, "r²SCAN": 0.04, "PBEsol": 0.059, "PBEsol on the mesh": 0.057}, "spin_in_its_sphere_in_HSE06": {"s": -0.002, "p": 0.012}, "isotropic_a_MHz": {"HSE06": -18.2, "DD-PBE0": -16.5, "r²SCAN": -14.5, "PBEsol": -12.3, "PBEsol on the mesh": -12.6}, "core's_part_of_a_in_HSE06_MHz": -3.45, "axial_b_MHz": {"HSE06": 5.48, "DD-PBE0": 5.74, "r²SCAN": 5.32, "PBEsol": 6.35, "PBEsol on the mesh": 6.07}, "principal_values_in_HSE06_MHz": [-24.8, -22.5, -7.21], "axis_of_b_in_HSE06": "0.54 0.33 0.77"}, {"nucleus": "¹³C", "count": 1, "place_Å": "1.70 -1.82 -0.49", "from_the_nearest_atom_with_the_most_spin_Å": 1.43, "neighbours": "1 C at 1.43 Å and 3 Si at 1.85 to 1.90 Å", "spin_on_each_atom": {"HSE06": 0.064, "DD-PBE0": 0.066, "r²SCAN": 0.059, "PBEsol": 0.068, "PBEsol on the mesh": 0.068}, "spin_in_its_sphere_in_HSE06": {"s": -0.001, "p": 0.02}, "isotropic_a_MHz": {"HSE06": -11.4, "DD-PBE0": -10.7, "r²SCAN": -6.8, "PBEsol": -8.01, "PBEsol on the mesh": -8.2}, "core's_part_of_a_in_HSE06_MHz": -4.83, "axial_b_MHz": {"HSE06": 6.63, "DD-PBE0": 6.59, "r²SCAN": 6.35, "PBEsol": 6.31, "PBEsol on the mesh": 6.17}, "principal_values_in_HSE06_MHz": [-19.1, -16.9, 1.9], "axis_of_b_in_HSE06": "0.52 0.26 0.81"}], "agreement_between_methods": {"about": "Each is against HSE06. The overlap is 1 − Σ|s − s′|/Σ(|s| + |s′|) over all atoms, and is 1 where their spins are the same. The counts and the mean are over the shells above that have a principal value of 5 MHz or more in HSE06, and the mean is of the changes' sizes, in the principal value whose axis lies nearest to that of HSE06's largest.", "DD-PBE0": {"overlap_of_the_atoms'_spins": 0.97, "shells_with_the_same_sign_of_a": "7 of 7", "same_strongest_shell": true, "mean_change_in_the_largest_principal_value_percent": 3}, "r²SCAN": {"overlap_of_the_atoms'_spins": 0.98, "shells_with_the_same_sign_of_a": "7 of 7", "same_strongest_shell": true, "mean_change_in_the_largest_principal_value_percent": 14}, "PBEsol": {"overlap_of_the_atoms'_spins": 0.9, "shells_with_the_same_sign_of_a": "7 of 7", "same_strongest_shell": false, "mean_change_in_the_largest_principal_value_percent": 12}}, "host_crystal": {"space_group": "P6_3mc", "primitive_cell_Å": ["3.0779 0.0000 0.0000", "-1.5390 2.6655 0.0000", "0.0000 0.0000 10.0772"], "supercell_matrix": [[0, 4, 0], [2, -1, -1], [-5, -2, 0]], "nearest_image_Å": 12.3}, "run_times": ["a rough start in PBEsol or PBEsol+U, an HSE06 relaxation, and the couplings in HSE06 and then in the three other methods, and in PBEsol on a mesh, in VASP (162 atoms): 4,333 s on 16 vCPUs (AMD EPYC)."]}